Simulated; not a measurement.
{"formula": "Pt5AgSi", "space_group": "P4/mmm", "property": "Raman spectrum", "method": {"name": "harmonic modes at Γ, from force constants by perturbation theory in r²SCAN", "program": "The DFT code, with our own scripts for the modes and their symmetries", "known_error": "In our tests on 8 metals, half of 23 measured Raman lines were met within 2.1%, but three were 13 to 15% off."}, "notes": ["The lines' areas aren't calculated.", "The k-points can move a metal's low modes far: in our tests a denser mesh raised one by half in one metal, and made a large imaginary one real in another.", "The values leave out spin–orbit coupling."], "caution": "Some of these results are doubtful; see the notes after them.", "structure": {"cell": {"a": 3.925, "c": 7.103}, "sites": [["Pt", "1a", 0, 0, 0], ["Pt", "4i", 0, 0.5, 0.2958], ["Ag", "1c", 0.5, 0.5, 0], ["Si", "1b", 0, 0, 0.5]], "relaxed_in": "r²SCAN", "starting_structure": "a calculated one from the Materials Project"}, "values": {"lines_allowed_by_symmetry": 4, "strongest_line_cm-1": null, "strongest_line_percent_of_area": null, "strongest_line_efficiency_1e-9_per_cm_per_sr": null, "total_efficiency_1e-9_per_cm_per_sr": null, "lines": [{"frequency_cm-1": 53, "symmetry": "Eg", "kinetic_energy_and_motion": "Pt 100%"}, {"frequency_cm-1": 122, "symmetry": "B1g", "kinetic_energy_and_motion": "Pt 100%"}, {"frequency_cm-1": 132, "symmetry": "A1g", "kinetic_energy_and_motion": "Pt 100%"}, {"frequency_cm-1": 156, "symmetry": "Eg", "kinetic_energy_and_motion": "Pt 100%"}], "optical_modes_by_where_symmetry_allows_them": {"Raman": "A1g + B1g + 2Eg", "infrared": "3A2u + 4Eu", "neither Raman nor infrared": "B2u"}}, "ground_state": {"method": "r²SCAN", "program": "dft", "energy_above_hull_meV_per_atom": 52, "magnetic_order": "none"}, "notes_on_the_results": {"notes": ["In r²SCAN the crystal has no gap, so any laser would be in resonance.", "A separate calculation of its harmonic spectrum, by frozen waves, found no imaginary mode at its own wavevectors."]}, "run_times": {"this_property": ["r²SCAN DFPT Γ-point phonons with their ground state (7 atoms, 810 k-points): 7.2 min on 16 vCPUs (AMD EPYC)."]}}